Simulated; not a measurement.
{"formula": "Ag6Au2Sb", "space_group": "Immm", "property": "Bader charges", "method": {"name": "r²SCAN, with Bader's analysis of the density", "program": "our DFT code", "known_error": "In our tests on over 100 crystals, our DFT code's and VASP's mean charges of an element differed by 0.01 e in the median, and by about 0.3 e at most, in perchlorates, where our DFT code's match a calculation with all the electrons."}, "notes": ["A Bader charge is not an oxidation state: in a salt it's usually smaller, and in an alloy it also counts how the atoms share the space.", "Our own script averages the atoms' charges, and gives any maximum of the density on a bond between two like atoms of a non-metal or metalloid to those atoms.", "Electrons between the atoms, as in an electride, count as an atom's unless the density has a maximum there.", "The values leave out spin–orbit coupling."], "values": {"mean_charges_e": {"Ag": 0.1, "Au": -0.31, "Sb": 0.0}, "mean_basin_volumes_Å3": {"Ag": 17.0, "Au": 20.1, "Sb": 22.3}}, "structure": {"cell": {"a": 3.024, "b": 8.77, "c": 12.429}, "sites": [["Ag", "4g", 0, 0.3372, 0], ["Ag", "8l", 0, 0.3305, 0.3277], ["Au", "4i", 0, 0, 0.3366], ["Sb", "2a", 0, 0, 0]], "relaxed_in": "r²SCAN", "starting_structure": "a calculated one from the Alexandria database"}, "ground_state": {"method": "r²SCAN", "program": "our DFT code", "energy_above_hull_meV_per_atom": 62, "magnetic_order": "none"}, "run_times": {"this_property": ["Our DFT code, r²SCAN single point with Bader charges (9 atoms, 576 k-points): 34 s on 4 vCPUs (AMD EPYC)."]}}